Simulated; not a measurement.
{"formula": "NbRu6Al5", "space_group": "Immm", "property": "orbital make-up of the electronic states", "method": {"name": "r²SCAN, with Löwdin's projections of the states", "program": "our DFT code", "known_error": "In our tests on 61 crystals, our DFT code and VASP agreed within 0.05 eV on a centre and 1 point on a share nine times in ten, but another choice of orbitals often changes a share by 10 to 60% of itself, and typically moves a centre by 0.1 eV, or by 0.3 for an early metal's d and 0.7 for a metal's p."}, "notes": ["Our DFT code projects the states on free atoms' orbitals, made orthogonal by Löwdin's method, and our own script averages over energy, so counts and shares are approximate.", "A shell's centre is the mean energy of the middle 80% of its filled states, over all its element's atoms, and its marks are the means around their 10% and 90% points. Its count includes its share of the bonds, so a formally empty shell has one too.", "Energies are from the Fermi level, and states are counted down to −12 eV, or −17 for Nb 4d and Al 3p. A shell may have gaps between its marks, so its centre is a mean and needn't be a level. Weight in a distant band can pull a mark far out, and the centre too.", "Densities of states are of both spins, and are converged to about 5%, except beside narrow peaks and in dips. Those at the Fermi level are averaged over about 0.1 eV, so beside a steep edge they take in its tail.", "The rest of the states lies in shells that aren't named, such as most elements' outer s, or in no orbital, as between the atoms. Most metals' empty p shells aren't projected on, so their neighbours' counts and shares take in part of that weight."], "values": {"filled_shells": {"Nb 4d": {"electrons_per_atom": 3.9, "centre_eV": -3.17, "lower_mark_eV": -5.4, "upper_mark_eV": -1.3}, "Ru 4d": {"electrons_per_atom": 7.5, "centre_eV": -2.2, "lower_mark_eV": -4.7, "upper_mark_eV": -0.5}, "Al 3p": {"electrons_per_atom": 2.0, "centre_eV": -3.53, "lower_mark_eV": -6.7, "upper_mark_eV": -0.9}}, "states_at_the_fermi_level_per_eV_per_atom": 0.65, "mean_states_per_eV_per_atom_in_ranges_from_the_fermi_level": {"−1.5 to 0 eV": 1.13, "−0.3 to 0 eV": 0.84, "0 to 0.3 eV": 0.39, "0 to 1.5 eV": 0.22}, "shares_at_the_fermi_level_percent": {"Ru 4d": 81, "Al 3p": 10, "Nb 4d": 3, "the rest": 6}, "states_at_the_fermi_level_per_eV_per_atom_of_its_element": {"Nb 4d": 0.26, "Ru 4d": 1.06, "Al 3p": 0.15}}, "structure": {"cell": {"a": 4.27, "b": 6.033, "c": 12.765}, "sites": [["Nb", "2a", 0, 0, 0], ["Ru", "4h", 0, 0.2425, 0.5], ["Ru", "8l", 0, 0.2537, 0.1686], ["Al", "2d", 0.5, 0, 0.5], ["Al", "4i", 0, 0, 0.3318], ["Al", "4j", 0.5, 0, 0.1648]], "relaxed_in": "r²SCAN", "starting_structure": "a calculated one from the Alexandria database"}, "ground_state": {"method": "r²SCAN", "program": "our DFT code", "energy_above_hull_meV_per_atom": 0, "magnetic_order": "none"}, "notes_on_the_results": {"notes": ["Within 1.5 eV of the Fermi level the density of states, per eV and atom and averaged over about 0.1 eV, is highest (1.40) at −0.85 eV. Within 1.5 eV of the Fermi level it is lowest (0.070) at +1.45 eV."]}, "run_times": {"this_property": ["Our DFT code, r²SCAN single point with density of states (12 atoms, 9×9×9 k-mesh, 16×16×16 k-mesh for the density of states): 53 s on 16 vCPUs (AMD EPYC)."]}}